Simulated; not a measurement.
{"formula": "RbGdSe2", "space_group": "R-3m", "property": "orbital make-up of the electronic states", "method": {"name": "r²SCAN+rVV10, with Löwdin's projections of the states", "program": "our DFT code", "known_error": "In our tests on 61 crystals, our DFT code and VASP agreed within 0.05 eV on a centre and 1 point on a share nine times in ten, but another choice of orbitals often changes a share by 10 to 60% of itself, and typically moves a centre by 0.1 eV, or by 0.3 for an early metal's d and 0.7 for a metal's p."}, "notes": ["Our DFT code projects the states on free atoms' orbitals, made orthogonal by Löwdin's method, and our own script averages over energy, so counts and shares are approximate.", "A shell's centre is the mean energy of the middle 80% of its filled states, over all its element's atoms, and its marks are the means around their 10% and 90% points. Its count includes its share of the bonds, so a formally empty shell has one too.", "r²SCAN puts Gd's filled 4f states about 3 eV too high, and its empty ones too low.", "Energies are from the valence-band top, and states are counted down to −12 eV, or −17 for Rb 4p, Gd 5d and Se 4p. A shell may have gaps between its marks, so its centre is a mean and needn't be a level. Weight in a distant band can pull a mark far out, and the centre too.", "The shares of the highest filled and the lowest empty state are means over any states that are degenerate with them. Those within 0.3 eV can differ, since a flatter band nearby can outweigh that state.", "The rest of the states lies in shells that aren't named, such as most elements' outer s, or in no orbital, as between the atoms. Most metals' empty p shells aren't projected on, so their neighbours' counts and shares take in part of that weight.", "The d shell of Gd is wide enough to take in part of the neighbours' states, so its weight in the filled states can be too high.", "These states are calculated without spin–orbit coupling, which would split Gd 4f, Rb 4p and Se 4p.", "The remaining notes are on the crystal's structure and ground state.", "The gap in r²SCAN+rVV10 is typically 20 to 30% too narrow, by our tests.", "r²SCAN+rVV10 can choose the wrong magnetic order, or give one to a crystal that really has none."], "structure": {"cell": {"a": 4.242, "c": 23.685}, "sites": [["Rb", "3a", 0, 0, 0], ["Gd", "3b", 0, 0, 0.5], ["Se", "6c", 0, 0, 0.233]], "relaxed_in": "r²SCAN+rVV10", "starting_structure": "a measured one from the Crystallography Open Database"}, "values": {"filled_shells": {"Rb 4p": {"electrons_per_atom": 6.0, "centre_eV": -10.41, "lower_mark_eV": -10.9, "upper_mark_eV": -10.2}, "Gd 5d": {"electrons_per_atom": 1.8, "centre_eV": null, "lower_mark_eV": null, "upper_mark_eV": -1.1}, "Gd 4f": {"electrons_per_atom": 7.1, "centre_eV": -4.3, "lower_mark_eV": -4.3, "upper_mark_eV": -4.3}, "Se 4p": {"electrons_per_atom": 4.9, "centre_eV": -1.42, "lower_mark_eV": -2.5, "upper_mark_eV": -0.5}}, "shares_within_0.3_eV_of_the_valence_band_top_percent": {"Se 4p": 92, "Gd 4f": 4, "Gd 5d": 3, "the rest": 2}, "shares_within_0.3_eV_of_the_conduction_band_bottom_percent": {"Gd 5d": 57, "Gd 4f": 23, "Se 4p": 5, "the rest": 14}, "shares_of_the_highest_filled_state_percent": {"Se 4p": 94, "Gd 4f": 5, "the rest": 1}, "shares_of_the_lowest_empty_state_percent": {"Gd 5d": 75, "Se 4p": 6, "the rest": 19}}, "ground_state": {"method": "r²SCAN+rVV10", "program": "our DFT code", "energy_above_hull_meV_per_atom": 0, "magnetic_order": "antiferromagnetic"}, "notes_on_the_results": {"notes": ["Part of Gd 5d lies far down, among the s bands, which pull its lower mark down to −10.8 eV, and can pull its centre too, which comes out at −2.57 eV, so neither is given as a value.", "The highest energy at which Rb 4p holds most of the states is −9.98 eV, and the next band begins 5.65 eV above that."]}, "run_times": {"this_property": ["Our DFT code, r²SCAN+rVV10 single point with density of states (8 atoms, 144 k-points, 1,568-point k-mesh for the density of states, spin-polarised): 40 s on 16 vCPUs (AMD EPYC)."]}}